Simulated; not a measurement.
{"formula": "Ba2PdAmO6", "space_group": "Fm-3m", "property": "band gap", "method": {"name": "HSE06, without phonons or spin–orbit coupling", "program": "our DFT code", "known_error": "We have no test on such magnets, and in our tests on four magnetic dioxides of actinides HSE06 missed the measured gap by 0.3 eV on average."}, "notes": ["The least direct gap is taken within one spin.", "With americium this gap may depend on the code: in our one test, of its diiodide, VASP's was 0.4 eV narrower than our DFT code's.", "HSE06's band edges were sought on its k-mesh, at points where the ground state's bands lie at or near their edges, and where its own levels pointed to a narrower gap. So a place that symmetry doesn't fix is usually taken from those bands, and is only rough.", "HSE06 with spin–orbit coupling isn't set up here for magnets.", "Spin–orbit coupling, which is left out, splits a partly filled f shell, and may change this gap markedly.", "Coordinates of k are in the reciprocal axes of the conventional cell.", "The remaining notes are on the crystal's structure and ground state.", "Nearly all the compounds of Am from which the hull is built are copies of like elements' compounds, so a missing competing phase is likelier than usual.", "A partly filled 5f shell has several states in r²SCAN, and a calculation can end in one that is up to 0.1 eV per atom above the lowest, with another gap and another ranking of the magnetic orders. In our tests against measurement, r²SCAN bound trivalent americium too weakly, by about 0.8 eV for each Am atom, and tetravalent by 0.4. So it can make americium divalent where it really isn't.", "The ground state's moments on americium are the spins alone, without the orbital moments that spin–orbit coupling brings. In trivalent americium, the usual kind, the orbital moment cancels the spin, so americium may really have no moment.", "r²SCAN puts the filled 5f levels of americium too high and the empty ones too low, which can close a gap, and then makes its magnetic order unreliable.", "Without a U, r²SCAN can turn an insulating oxide or halide with moments into a metal.", "r²SCAN can give a metal moments that are too large, or that the real one lacks, and can choose the wrong order."], "caution": "Some of these results are doubtful; see the notes after them.", "structure": {"cell": {"a": 8.366}, "sites": [["Ba", "8c", 0.25, 0.25, 0.25], ["Pd", "4a", 0, 0, 0], ["Am", "4b", 0.5, 0.5, 0.5], ["O", "24e", 0.2426, 0, 0]], "relaxed_in": "r²SCAN", "starting_structure": "a guess, made by putting other elements into another crystal's structure, with its cell estimated from like compounds, by learned potentials and a fit to DFT's volumes"}, "values": {"band_gap_eV": 1.12, "gap_type": "indirect", "valence_top_at": "Γ", "conduction_bottom_at": "near k = (0.4, 0.4, 0)", "least_direct_gap_eV": 1.23, "least_direct_gap_at": "near k = (0.4, 0, 0)", "band_gap_with_spin_orbit_eV": null}, "ground_state": {"method": "r²SCAN", "program": "our DFT code", "energy_above_hull_meV_per_atom": 3, "band_gap_eV": 0.0, "band_gap_with_spin_orbit_eV": 0.0, "magnetic_order": "ferromagnetic"}, "notes_on_the_results": {"notes": ["Both edges belong to the majority spin.", "HSE06's state is the lower of two that were found with the d or f orbitals filled differently, by 38 meV per atom.", "HSE06 can hold up moments and open a false gap in a compound of a 4d or 5d metal that is really a metal, as many ruthenates and molybdates are.", "The structure was relaxed as a metal's, since r²SCAN leaves it no gap."]}, "run_times": {"this_property": ["Our DFT code, HSE06 single point with band energies, 4 runs (10 atoms, 5×5×5 k-mesh, bands at 5 k-points, spin-polarised): 2.0 to 3.9 min each on 16 vCPUs, summing to 11 min.", "Our DFT code, PBEsol+U single point, 5 runs (10 atoms, 16 k-points, spin-polarised): 5 to 6 s each on 4 vCPUs (Intel Xeon), summing to 29 s.", "Our DFT code, PBEsol+U search for the lowest filling of the orbitals (10 atoms, 16 k-points, spin-polarised, light settings): 48 s on 4 vCPUs (Intel Xeon).", "Together these used 3.0 vCPU-hours."]}}